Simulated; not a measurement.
{"formula": "SrRh3Ge2", "space_group": "Imma", "property": "plasma frequency and Fermi velocity", "method": {"name": "r²SCAN", "program": "The DFT code and BoltzTraP2 26.3.1", "known_error": "In our tests on 28 metals, its plasma frequencies missed the measured ones by 13% in the median and were mostly too high, most of all in the magnets Fe and FeSn, at 1.7 and 2.6 times the measured."}, "notes": ["BoltzTraP2 interpolated the bands from 9428 irreducible k-points. The sums over the Fermi surface are at 300 K, without spin–orbit coupling. The plasma frequency is Drude's, unscreened. All electrons are taken to have one mean free path λ, which isn't calculated. Correlations that make electrons heavier are left out."], "structure": {"cell": {"a": 7.338, "b": 9.966, "c": 5.75}, "sites": [["Sr", "4e", 0, 0.25, 0.7286], ["Rh", "4c", 0.25, 0.25, 0.25], ["Rh", "8f", 0.2734, 0, 0], ["Ge", "8h", 0, 0.081, 0.2165]], "relaxed_in": "r²SCAN", "starting_structure": "a calculated one, made by putting other elements into a structure from the Materials Project or the Crystallography Open Database and relaxing it with the learned potential PET-OMat"}, "values": {"plasma_frequency_eV": 4.0, "rms_fermi_velocity_1e5_m_per_s": 5.44, "resistivity_times_mean_free_path_1e-16_ohm_m2": 18.4, "lowest_plasma_frequency_eV": 2.09, "highest_plasma_frequency_eV": 6.16, "resistivity_times_mean_free_path_along_best_axis_1e-16_ohm_m2": 8.38, "resistivity_times_mean_free_path_along_worst_axis_1e-16_ohm_m2": 53.0}, "ground_state": {"method": "r²SCAN", "program": "dft", "energy_above_hull_meV_per_atom": 0, "magnetic_order": "none"}, "notes_on_the_results": {"notes": ["The plasma frequency is 6.16 eV along a, 2.40 along b and 2.09 along c, with a root mean square of 4.00. On their own k-mesh, these sums have 0.36 states per eV and atom at the Fermi level.", "The resistivity times λ is 8.38 × 10⁻¹⁶ Ω m² along a, 40.7 along b and 53.0 along c, with a harmonic mean of 18.4."]}, "run_times": {"this_property": ["r²SCAN single point with band energies, 21 runs (12 atoms, 240 k-points): from 14 s (bands at 320 k-points) to 75 s (bands at 1,179 k-points) on 16 vCPUs, summing to 9.7 min.", "BoltzTraP2, band interpolation and Boltzmann transport, 4 runs (12 atoms, 5 bands): from 5 s (72 irreducible k-points) to 10 s (1,269 irreducible k-points) on 4 vCPUs (AMD EPYC), summing to 27 s.", "BoltzTraP2, band interpolation and Boltzmann transport, 2 runs (12 atoms, 5 bands): 40 s (3,268 irreducible k-points) and 4.4 min (9,428 irreducible k-points) on 32 vCPUs.", "Together these used 5.3 vCPU-hours."]}}